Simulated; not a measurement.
{"formula": "SrCo2Cl6", "space_group": "C2/c", "property": "altermagnetism and spin splitting", "method": {"name": "r²SCAN+U+rVV10 (U = 2.3 eV on Co)", "program": "dft", "known_error": "Its classing of a given order agreed with a second analysis for all 137 antiferromagnets in our tests, so it is as sure as the calculated order and structure."}, "notes": ["The remaining notes are on the crystal's structure and ground state.", "In our tests on five chlorides and bromides, the gap in r²SCAN with a U was up to 1.5 eV too narrow.", "r²SCAN+U+rVV10 can choose the wrong magnetic order, or give one to a crystal that really has none."], "caution": "The crystal's structure or ground state is in some doubt; see the notes after the results.", "values": {"is_altermagnet": false, "largest_spin_moment_within_a_sphere_μB": 2.57, "best_other_order_less_best_altermagnet_meV_per_magnetic_atom": -0.7}, "structure": {"cell": {"a": 13.269, "b": 10.836, "c": 6.855, "beta": 109.97}, "sites": [["Sr", "4e", 0, 0.1608, 0.25], ["Co", "8f", 0.196, 0.4332, 0.2171], ["Cl", "8f", 0.1229, 0.0538, 0.6539], ["Cl", "8f", 0.1397, 0.3971, 0.4989], ["Cl", "8f", 0.1207, 0.2726, 0.0183]], "relaxed_in": "r²SCAN+U+rVV10 (U = 2.3 eV on Co)", "starting_structure": "a calculated one from the Alexandria database"}, "ground_state": {"method": "r²SCAN+U+rVV10", "program": "dft", "energy_above_hull_meV_per_atom": 89, "magnetic_order": "antiferromagnetic"}, "notes_on_the_results": {"notes": ["In the calculated order, spins are opposed in all of the Co–Co pairs at 3.72 Å and in all at 5.24 Å. The real crystal's pattern can be another.", "It isn't an altermagnet, since an inversion takes one spin's atoms to the other's, which makes the two spins' bands the same at every k-point. Of the orders that were searched, the best altermagnet lies 0.7 meV per Co higher. That compares the best order of each sort on the structure and k-points of the search's rougher runs, and so leaves out what each gains by relaxing.", "The remaining notes are on the crystal's structure and ground state.", "The crystal's relaxation moved far from the starting structure."]}}